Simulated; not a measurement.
{"formula": "MgFeIr6", "space_group": "P4/mmm", "property": "magnetocrystalline anisotropy and orbital moments", "method": {"name": "r²SCAN with spin–orbit coupling, in the projected form, by second variation, summed by tetrahedra", "program": "dft", "known_error": "On 20 ferromagnetic metals in our tests, given their measured structures and orders, it had the measured easy direction for 16 and the anisotropy constant within a factor of two for 10, but another order can reverse its sign. r²SCAN has no unique form for spins that can tilt. On 60 random magnets with small cells, in the DFT code but with smearing, older PAW data and coarser k-meshes, the spin–orbit part in its multicollinear form, which we trust less, differed from the projected form's by a median of 21%, and had the other sign for 6. In the projected form, second variation came within 10% of self-consistent runs for 56 of the 58 of those that had both."}, "notes": ["In the calculated order, spins are opposed in half of the Fe–Fe pairs at 3.84 Å and in all at 5.42 Å. The real crystal's pattern can be another.", "With so heavy an element, second variation can be a third off a self-consistent result.", "The anisotropy is for 0 K, and includes the dipolar energy. We haven't tested the orbital moments against measurements.", "An element's sites are numbered as they come in the structure.", "The remaining notes are on the crystal's structure and ground state.", "r²SCAN puts the magnetic metals Cr, Fe and Co too low in energy beside many of their compounds, so one that has been made can seem unstable, most of all where that element is among its competing phases.", "r²SCAN can give a metal moments that are too large, or that the real one lacks, and can choose the wrong order."], "values": {"anisotropy_constant_MJ_per_m3": 4.25, "anisotropy_energy_meV_per_magnetic_atom": 3.0, "easy_axis": "a", "hard_axis": "c", "direction_is_clear_of_the_k_point_error": true, "orbital_moments_μB": {"spins along a": {"Fe": 0.059, "Ir3": -0.008}, "spins along b": {"Fe": 0.078, "Ir3": -0.008}}}, "structure": {"cell": {"a": 3.835, "c": 7.681}, "sites": [["Mg", "1a", 0, 0, 0], ["Fe", "1b", 0, 0, 0.5], ["Ir", "1c", 0.5, 0.5, 0], ["Ir", "1d", 0.5, 0.5, 0.5], ["Ir", "4i", 0, 0.5, 0.2571]], "relaxed_in": "r²SCAN", "starting_structure": "a calculated one from the Alexandria database"}, "ground_state": {"method": "r²SCAN", "program": "dft", "energy_above_hull_meV_per_atom": 82, "magnetic_order": "antiferromagnetic"}, "notes_on_the_results": {"notes": ["Spin–orbit coupling is added to the collinear state by second variation. In r²SCAN the spin moments within atomic spheres are Fe ±3.21; Ir3 ±0.09 and 0.00 μB.", "The easiest direction is a. Spins along b cost 3.00 meV per magnetic atom more, and along c, the hardest, 4.98. The barrier between the first two is K = 4.25 MJ/m³, to within about 0.18 from the k-points and how they are summed. The order has less symmetry than the crystal, and this is for the domain whose spins are reversed by the shortest step along b and kept by that along a.", "In meV per magnetic atom, the energy along b less that along a is made of +2.69 from spin–orbit coupling in second variation with smearing, +0.26 from removing the smearing and +0.05 from the dipolar fields between the atoms (without a sample's shape). Half the change in each element's spin–orbit energy is Mg +0.00, Fe −0.40, Ir +2.74. That splits what two elements cause together equally between them, and would add up to the first part if second order were exact.", "Orbital moments are means over a site's atoms, projected on orthogonalised (Löwdin) atomic orbitals, in second variation, and positive where parallel to the atom's spin.", "The dipolar part is summed over the spin density of the run without spin–orbit coupling. It leaves out each atom's field on itself, taking an atom to be all the points that lie nearest to it.", "In its projected form, r²SCAN sees the spin density only along the direction that is being tested, so a tilt of the spins away from that direction has no exchange field.", "The finest k-mesh has 6,750 points. The directions' energies are summed on it by tetrahedra, which have no smearing but converge more slowly with the k-mesh. The density, the spin and orbital moments and the elements' shares have a Gaussian smearing of 0.1 eV. The PAW data and the cutoff, of 627 eV, are the defaults of the DFT code."]}, "run_times": {"this_property": ["r²SCAN single point (16 atoms, 250 k-points, spin-polarised): 45 s on 8 vCPUs (Intel Xeon).", "NumPy and SciPy, dipolar sum over the spin density: 8 s on 8 vCPUs (Intel Xeon).", "r²SCAN single point with force-theorem magnetic anisotropy, continued from the converged state, 2 runs (16 atoms, 250 k-points, spin-polarised): 8.6 min (2,000-point k-mesh for the non-self-consistent bands) and 19 min (6,750-point k-mesh for the non-self-consistent bands) on 8 vCPUs (Intel Xeon).", "Together these used 3.8 vCPU-hours."]}}